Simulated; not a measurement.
{"formula": "Sr3CaN2I2", "space_group": "Cm", "property": "refractive index and optical absorption", "method": {"name": "r²SCAN+rVV10 by independent particles, moved to HSE06's gap, without excitons, local fields, phonons or spin–orbit coupling", "program": "dft", "known_error": "In our tests on 54 crystals with direct gaps over 1.2 eV, it missed the refractive index measured below the gap by 3% on average, while Abbe numbers were about a quarter too high, and absorption near the edge was often only half the measured."}, "notes": ["If p, d or f levels of I form a band edge, spin–orbit coupling mixes them, which can brighten a weak or forbidden transition, though not one that parity forbids.", "The onsets share the error of HSE06's gap. In our tests on 150 semiconductors to which it gave 1 to 4 eV, HSE06 missed the measured gap by 0.3 eV on average, and was up to about 1 eV too narrow in ionic ones.", "Coordinates of k are in the reciprocal axes of the conventional cell.", "The remaining notes are on the crystal's structure and ground state.", "The gap in r²SCAN+rVV10 is typically 20 to 30% too narrow, by our tests."], "values": {"refractive_index_at_long_wavelengths": 2.22, "electronic_permittivity": 4.91, "refractive_index_at_589_nm": 2.34, "refractive_index_at_589_nm_by_polarisation": {"along c": 2.32, "along b": 2.32, "perpendicular to the bc plane": 2.39}, "birefringence_at_long_wavelengths": 0.057, "birefringence_at_589_nm": 0.068, "abbe_number": 12, "onset_of_direct_absorption_at_1_per_μm_eV": 3.02, "onset_above_band_gap_eV": 0.05, "onset_of_direct_absorption_at_10_per_μm_eV": 3.64, "direct_absorption_at_589_nm_per_μm": 0, "efficiency_of_an_ideal_solar_cell_0.5_μm_thick_by_direct_absorption_percent": 4.3}, "structure": {"cell": {"a": 15.356, "b": 3.943, "c": 6.832, "beta": 98.36}, "sites": [["Sr", "2a", 0, 0, 0], ["Sr", "2a", 0.1747, 0, 0.7257], ["Sr", "2a", 0.503, 0, 0.499], ["Ca", "2a", 0.6655, 0, 0.216], ["N", "2a", 0.0894, 0, 0.3551], ["N", "2a", 0.5883, 0, 0.8691], ["I", "2a", 0.3312, 0, 0.1166], ["I", "2a", 0.8361, 0, 0.6065]], "relaxed_in": "r²SCAN+rVV10", "starting_structure": "a calculated one, made by putting other elements into a structure from the Materials Project or the Crystallography Open Database and relaxing it with the learned potential PET-OMat"}, "ground_state": {"method": "r²SCAN+rVV10", "program": "dft", "energy_above_hull_meV_per_atom": 10, "magnetic_order": "none"}, "notes_on_the_results": {"notes": ["Every transition is moved up by 0.67 eV, which makes the least direct gap 2.98 eV, as in HSE06. That is also its band gap, to within 0.02 eV.", "The transition across r²SCAN+rVV10's least direct gap, at the zone-boundary point k = (0.5, 0.5, −0.5), is weak: its Kane energy 2|p|²/m is 0.41 eV, as a mean over polarisations. That is summed over the 2 transitions within about 0.03 eV of the lowest. The first transition at that point whose mean Kane energy is 1 eV or more lies 0.79 eV higher.", "The polarisations' onsets lie close together: their spread, from where one reaches 1 per μm to where all do, is 0.02 eV.", "Up to 10 eV, the mean ε₂, smoothed by 0.1 eV, has peaks of 6.2 at 4.3 eV, 7.2 at 7.7 eV and 7.1 at 8.5 eV.", "Sunlight (AM1.5G) offers 2.0 mA/cm² above the band gap of 2.97 eV, of which a film 500 nm thick on a mirror, with no reflection at its front, absorbs 1.7. With only the radiative loss of a perfect absorber with that gap, a film's efficiency would be 4.3%."]}, "run_times": {"this_property": ["HSE06 single point with band energies (8 atoms, 48 k-points, bands at 2 k-points): 28 s on 16 vCPUs (Intel Xeon).", "r²SCAN+rVV10 single point with independent-particle optics (8 atoms, 80 k-points, 100 bands, k·p interpolation between the k-points): 71 s on 4 vCPUs (Intel Xeon).", "r²SCAN+rVV10 single point with independent-particle optics (8 atoms, 80 k-points, 1 k-point for the optics, 35 empty bands): 51 s on 4 vCPUs (Intel Xeon).", "Together these used 16 vCPU-minutes."]}}